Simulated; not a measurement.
{"formula": "AgNbO3", "space_group": "Pm-3m", "property": "Seebeck coefficient against doping and temperature", "of": {"carriers": "electrons"}, "method": {"name": "Boltzmann equation at a constant relaxation time, on HSE06's bands with spin–orbit coupling, as our own script fitted them to its levels and r²SCAN's", "program": "The DFT code and BoltzTraP2 26.3.1", "known_error": "In our only tests with gaps over 1 eV in r²SCAN, on three oxides and TiCoSb, whose gaps reach 2.2 eV, it fell short of all 14 measured coefficients, typically by a third."}, "notes": ["BoltzTraP2 interpolated the bands from 191 k-points that symmetry leaves distinct, and misses further points near the edges by about 1 meV.", "Each mass is that of one parabolic band with as many electrons and the same conductivity or Seebeck coefficient.", "While one sign of carrier conducts, the coefficient depends on how the relaxation time changes with energy, and not on its length. The second set of values has scattering in proportion to the density of states, which in doped crystals missed measurements by more, nearly always falling short, and sometimes had the wrong sign.", "The highest power factor is sought among the dopings of 10¹⁷ to 10²¹ per cm³ that give the coefficient the carriers' own sign, and leave the Fermi level within 0.5 eV of the gap.", "Doping only moves the Fermi level in the static crystal's bands, which is crude at 10²¹ per cm³. Phonon drag and polarons are left out, and whether the crystal can be so doped or so heated isn't calculated.", "The remaining notes are on the crystal's structure and ground state.", "A real form can lie above another if it is made at high pressure or temperature. DFT can also misrank two forms, as r²SCAN puts rutile above anatase, and hcp Co above bcc.", "r²SCAN puts Cu's and Ag's filled d levels too high, so such a compound's gap is typically 0.8 to 1.5 eV too narrow, and can close."], "values": {"net_doping_per_cm3": [1e+18, 1e+19, 1e+20, 1e+21], "seebeck_coefficient_microvolt_per_K": {"300 K": [-580, -383, -198, -62], "600 K": [-676, -478, -284, -108], "900 K": [-723, -525, -328, -140]}, "seebeck_coefficient_with_scattering_by_density_of_states_microvolt_per_K": {"300 K": [-516, -319, -140, -53], "600 K": [-622, -424, -235, -90], "900 K": [-682, -485, -290, -120]}, "conductivity_over_relaxation_time_1e18_per_ohm_m_s": {"300 K": [0.065, 0.65, 6.4, 58], "600 K": [0.061, 0.61, 6.1, 57], "900 K": [0.058, 0.58, 5.8, 55]}, "fermi_level_above_the_conduction_band_bottom_eV": {"300 K": [-0.11, -0.05, 0.02, 0.17], "600 K": [-0.27, -0.15, -0.03, 0.15], "900 K": [-0.46, -0.28, -0.1, 0.14]}, "conductivity_mass_in_electron_masses": {"300 K": [0.43, 0.43, 0.44, 0.48], "600 K": [0.46, 0.46, 0.46, 0.5], "900 K": [0.48, 0.48, 0.49, 0.51]}, "seebeck_mass_in_electron_masses": {"300 K": [2.0, 2.0, 2.0, 2.1], "600 K": [2.1, 2.1, 2.1, 2.0], "900 K": [2.0, 2.0, 2.0, 1.9]}, "highest_power_factor_over_relaxation_time_1e10_W_per_m_K2_s": {"300 K": 30, "600 K": 73, "900 K": 110}, "doping_at_that_power_factor_per_cm3": {"300 K": 4e+20, "600 K": 5e+20, "900 K": 7e+20}, "seebeck_coefficient_at_that_power_factor_microvolt_per_K": {"300 K": -117, "600 K": -154, "900 K": -164}, "gap_of_these_bands_eV": 2.7}, "structure": {"cell": {"a": 3.961}, "sites": [["Ag", "1a", 0, 0, 0], ["Nb", "1b", 0.5, 0.5, 0.5], ["O", "3c", 0, 0.5, 0.5]], "relaxed_in": "r²SCAN", "starting_structure": "a calculated one from the Materials Project"}, "ground_state": {"method": "r²SCAN", "program": "dft", "energy_above_hull_meV_per_atom": 45, "magnetic_order": "none"}, "notes_on_the_results": {"notes": ["The bands are r²SCAN's, corrected by a fit to HSE06's own levels at 57 k-points. Near the edges the fit misses a point that is left out of it by about 1 meV, on average.", "The bands have a gap of 2.70 eV, against a gap of 1.79 eV in r²SCAN with spin–orbit coupling.", "Within 0.3 eV of their bottom, the conduction bands have minima at X (3 valleys), at Γ (one valley, shared by 2 bands, 0.09 eV higher) and at Γ (one valley, 0.22 eV higher). Valleys with a barrier of under 15 meV between them count as one.", "The remaining notes are on the crystal's structure and ground state.", "The crystal lies 45 meV per atom above another structure of this formula, one built by analogy in space group C2/m.", "Another structure of this formula, a measured one (COD 1100916) in space group Pbcm, lies 29 meV per atom below the crystal."]}, "run_times": {"this_property": ["r²SCAN+SOC single point with band energies, 4 runs (5 atoms, 128 k-points): from 5 s (bands at 7 k-points) to 13 s (bands at 82 k-points) on 4 vCPUs (AMD EPYC), summing to 34 s.", "r²SCAN+SOC single point with band energies (5 atoms, 128 k-points, bands at 126 k-points): 7 s on 16 vCPUs (AMD EPYC).", "Gaussian-process model of a hybrid's correction to the bands, 3 runs: 1 s each on 4 vCPUs (Intel Xeon), summing to 3 s.", "HSE06+SOC single point with band energies, 2 runs (5 atoms, 5×5×5 k-mesh, light settings): 24 s (bands at 27 k-points) and 28 s (bands at 20 k-points) on 16 vCPUs (AMD EPYC).", "BoltzTraP2, band interpolation and Boltzmann transport (5 atoms, 7 bands, 191 irreducible k-points): 6 s on 4 vCPUs (Intel Xeon).", "BoltzTraP2, band interpolation and search for valleys (5 atoms, 7 bands, 191 irreducible k-points): 3 s on 4 vCPUs (Intel Xeon).", "Together these used 19 vCPU-minutes."]}}